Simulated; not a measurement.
{"formula": "CaMn2O4", "space_group": "I4_1/a", "property": "effective masses", "method": {"name": "r²SCAN+U without spin–orbit coupling or phonons, as the bare bands' conductivity masses, averaged over each edge's carriers at 300 K", "program": "The DFT code and BoltzTraP2 26.3.1"}, "notes": ["A carrier's mass is the harmonic mean over directions.", "The distance to the next band is the least at one k-point, among the states within 0.1 eV of the edge.", "A density-of-states mass is that of one band with both spins which would hold as many carriers.", "The moments are held in their order, which a real crystal may have lost at 300 K. Another order, even of nearly the same energy, can halve or double a heavy mass.", "These masses can depend strongly on the U, and with the same U two codes differed by a quarter in one of our tests. Real carriers in such a crystal may hop as small polarons, which are left out.", "Coordinates of k are in the reciprocal axes of the conventional cell.", "The remaining notes are on the crystal's structure and ground state.", "In our tests on oxides, the gap in r²SCAN with a U missed measured ones by 0.5 eV on average, and was about as often too wide as too narrow.", "r²SCAN+U can choose the wrong magnetic order, or give one to a crystal that really has none."], "caution": "Some of these results are doubtful; see the notes after them.", "values": {"electron_mass_mₑ": 4.8, "electron_masses_by_direction_mₑ": {"in the ab plane": 6.1, "along c": 3.4}, "electron_density_of_states_mass_mₑ": 4.0, "effective_density_of_conduction_states_at_300_K_per_cm3": 2e+20, "conduction_bottom_at": "near k = (0, 0, 0.78)", "distance_to_the_next_conduction_band_of_its_spin_eV": 0.0, "distance_to_the_conduction_bottom_of_the_other_spin_eV": 0.78, "hole_mass_mₑ": 2.5, "hole_masses_by_direction_mₑ": {"in the ab plane": 2.3, "along c": 3.1}, "hole_density_of_states_mass_mₑ": 2.3, "effective_density_of_valence_states_at_300_K_per_cm3": 8.5e+19, "valence_top_at": "Γ", "distance_to_the_next_valence_band_of_its_spin_eV": 0.06, "distance_to_the_valence_top_of_the_other_spin_eV": 1.03}, "structure": {"origin_choice": 2, "cell": {"a": 6.14, "c": 9.08}, "sites": [["Ca", "4a", 0, 0.25, 0.125], ["Mn", "8d", 0, 0, 0.5], ["O", "16f", 0.0665, 0.0078, 0.7079]], "relaxed_in": "r²SCAN+U (U = 1.7 eV on Mn)", "starting_structure": "a calculated one from the Alexandria database"}, "ground_state": {"method": "r²SCAN+U", "program": "dft", "energy_above_hull_meV_per_atom": 68, "magnetic_order": "ferromagnetic"}, "notes_on_the_results": {"notes": ["The gap of these bands, 2.01 eV, is well under HSE06's, 3.47, but HSE06 can overstate the gaps of such compounds, so either may be the nearer.", "The remaining notes are on the crystal's structure and ground state.", "The crystal lies 68 meV per atom above another structure of this formula, a measured one (COD 9012372) in space group Pbcm.", "The gap depends on the magnetic order: on the k-points of the final runs in r²SCAN+U, an order with opposed spins at +1.2 meV per Mn has a gap about 0.3 eV wider than the given order's."], "on_the_method": {"known_error": "We have no test on magnets or on bands as narrow as its electrons', whose masses depend strongly on the functional and the U, and whose real carriers often hop as small polarons."}}, "run_times": {"this_property": ["r²SCAN+U single point with band energies, 7 runs (14 atoms, 6×6×6 k-mesh, spin-polarised): from 5 s (bands at 1 k-point) to 44 s (bands at 320 k-points) on 16 vCPUs, summing to 2.9 min.", "BoltzTraP2, band interpolation and Boltzmann transport (14 atoms, 7 bands, 641 irreducible k-points): 39 s on 4 vCPUs (AMD EPYC).", "Together these used 49 vCPU-minutes."]}}